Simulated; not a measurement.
{"material": "amorphous B₆₀Al₄₀ oxide", "family": "silicate glasses and oxynitrides", "design": {"base": "B", "second": "Al", "second_percent": 40, "third": null, "third_percent": 0, "fourth": null, "fourth_percent": 0, "nitrogen": 0}, "nominal_atomic_percent": {"Al": 16.0, "B": 24.0, "O": 60.0}, "method": "One cell of this glass, which learned potentials quenched from the melt and DFT then relaxed. One cell's values scatter about the glass's. Springs kept the hot anions from pairing. So fast a quench leaves more disorder than a real glass has, and the composition may really crystallise or unmix. VASP then calculated the cells in r²SCAN+rVV10 at one k-point, without spin. A cell counts as relaxed if no force is over 0.15 eV/Å. A learned potential proposes how the ions follow a strain or a field, and directions in which it slides are pinned. That can leave one cell's modulus a fifth too high. The moduli are Voigt's averages, an upper bound. Neighbours are counted within 1.32 times the cation's usual distance to its three nearest anions, and their means are over the cations. The mean bond length averages each kind of bond's median. The formation energy is from the elements' crystals and molecules, whose runs had their own cutoff and k-meshes, with no correction. The electrons' responses are plain r²SCAN's. The spectrum is of independent electrons on a finer mesh, with the empty bands raised by HSE06's shift. Tauc's line is fitted where α is 30,000 to 200,000 per cm, and no gap is given where it ends well below the cells' lowest transitions. The index is at 633 nm, from ε∞ in a finite field, with that spectrum's dispersion.", "check_against_measurements": {"summary": "Against measurements on dense films and bulk glasses of oxides and oxynitrides, this method's mean error, and its root-mean-square error in a change, were: density 1% low and 5% (45 cases); Young's modulus 18% low and 21% (29 cases); index 1% high and 3% (34 cases); dielectric constant κ 3% low and 37% (76 cases); Tauc gap 13% low and 23% (31 cases, and 1 with no value). Over amorphous materials of all sorts, they were 1% high and 2% for 50 bond lengths, and 1% high and 13% for 53 coordination numbers. No formation energy or thermal conductivity was compared.", "properties": {"density": {"bar": "met", "least_change_taken_as_resolved": "12%"}, "Young's modulus": {"bar": "missed, with an error in a change of 21% (23% among films), against a bar of 11% and 64% for predicting no change", "least_change_taken_as_resolved": "26%"}, "refractive index": {"bar": "missed, with an error in a change of 4.1% among films, against a bar of 3.5% and 19% for predicting no change", "least_change_taken_as_resolved": "7%"}, "dielectric constant κ": {"bar": "missed, with an error in a change of 37% (45% among films), against a bar of 15% and 90% for predicting no change", "least_change_taken_as_resolved": "57%"}, "Tauc gap": {"bar": "missed, with an error in a change of 23%, against a bar of 9% and 39% for predicting no change", "least_change_taken_as_resolved": "26%"}, "mean bond length": {"bar": "missed, with an error in a change of 2.7% among films, against a bar of 2% and 22% for predicting no change", "least_change_taken_as_resolved": "4%"}, "mean coordination number": {"bar": "missed, with an error in a change of 13% (15% among films), against a bar of 10% and 69% for predicting no change", "least_change_taken_as_resolved": "17%"}}}, "atoms_in_the_cell": {"Al": 16, "B": 24, "O": 60}, "density_g_per_cm3": 2.358, "youngs_modulus_gpa": 71.055, "mean_coordination": 3.75, "mean_bond_length_angstrom": 1.598, "formation_energy_ev_per_atom": -2.783, "bulk_modulus_gpa": 54.027, "shear_modulus_gpa": 27.738, "failures": [], "structure_from_the_learned_potential": {"cubic_cell_side_angstrom": 10.514, "positions_angstrom": {"Al": [[3.331, 1.91, 7.823], [4.359, 0.421, 2.769], [5.644, 1.881, 5.996], [1.546, 8.496, 6.428], [9.405, 9.317, 0.867], [6.295, 4.678, 3.771], [2.734, 7.17, 4.087], [10.18, 1.112, 2.332], [4.248, 2.881, 0.46], [0.01, 6.779, 4.053], [5.567, 3.761, 8.846], [9.793, 6.113, 1.017], [1.348, 9.383, 3.071], [8.419, 5.714, 8.999], [7.371, 4.062, 0.844], [8.884, 2.421, 5.304]], "B": [[3.423, 7.957, 9.799], [1.866, 4.26, 0.004], [8.58, 1.545, 0.004], [1.884, 4.594, 4.711], [7.34, 9.033, 2.843], [0.167, 3.696, 1.556], [8.763, 3.55, 3.143], [6.81, 0.552, 4.27], [10.379, 0.415, 6.578], [4.215, 9.854, 6.782], [2.643, 9.987, 8.692], [7.547, 3.433, 7.543], [0.477, 6.15, 7.731], [3.667, 8.41, 1.627], [1.225, 2.512, 5.826], [5.668, 7.122, 3.491], [1.867, 0.832, 4.241], [4.48, 6.36, 7.961], [4.392, 7.635, 5.856], [1.56, 4.062, 7.884], [8.899, 0.083, 8.585], [4.176, 3.666, 5.347], [9.025, 8.077, 9.378], [8.441, 5.383, 4.99]], "O": [[0.955, 3.675, 5.034], [9.783, 7.668, 10.483], [6.37, 2.707, 7.475], [2.933, 4.023, 0.724], [5.718, 5.981, 2.767], [4.917, 6.657, 6.703], [0.31, 9.846, 1.751], [8.415, 2.813, 0.308], [2.605, 8.091, 2.537], [3.789, 7.576, 0.542], [4.661, 5.156, 8.477], [0.592, 7.465, 7.446], [9.417, 6.262, 5.245], [4.544, 7.215, 4.347], [3.778, 7.325, 8.675], [7.321, 1.39, 5.287], [9.021, 0.643, 0.94], [4.486, 9.425, 1.881], [0.987, 8.242, 4.457], [4.885, 8.98, 6.034], [7.58, 10.262, 3.51], [6.494, 8.187, 3.499], [1.55, 5.783, 4.071], [2.638, 9.109, 9.733], [7.129, 5.592, 5.011], [8.625, 3.262, 6.839], [0.595, 2.448, 1.593], [2.914, 7.584, 5.793], [1.713, 3.942, 9.213], [5.803, 3.781, 0.153], [2.368, 0.757, 8.757], [4.372, 1.76, 1.734], [3.02, 9.449, 7.417], [4.255, 2.556, 9.184], [8.132, 7.412, 8.686], [3.245, 4.489, 4.828], [10.434, 1.716, 5.995], [8.397, 1.176, 9.191], [5.383, 3.465, 4.702], [7.985, 8.767, 1.715], [7.382, 3.836, 2.626], [9.681, 4.278, 2.288], [2.222, 1.688, 5.198], [10.109, 6.989, 2.435], [9.231, 0.102, 7.279], [1.726, 2.849, 7.197], [2.788, 0.011, 3.598], [8.813, 4.068, 4.512], [4.59, 0.649, 6.967], [0.66, 4.729, 0.691], [8.303, 5.476, 0.267], [7.335, 4.448, 8.483], [10.062, 5.576, 8.527], [4.119, 2.91, 6.459], [1.427, 5.235, 7.221], [9.127, 9.493, 9.421], [9.098, 2.163, 3.404], [0.84, 10.084, 6.383], [0.612, 0.522, 3.797], [5.446, 0.719, 4.203]]}}, "structure_relaxed_by_dft": {"cubic_cell_side_angstrom": 10.516, "positions_angstrom": {"Al": [[3.33, 1.918, 7.831], [4.364, 0.413, 2.766], [5.645, 1.885, 6.005], [1.557, 8.503, 6.436], [9.405, 9.329, 0.857], [6.286, 4.668, 3.763], [2.733, 7.174, 4.084], [10.187, 1.112, 2.328], [4.247, 2.893, 0.466], [0.003, 6.79, 4.068], [5.561, 3.766, 8.853], [9.792, 6.117, 1.033], [1.348, 9.379, 3.069], [8.419, 5.718, 9.007], [7.369, 4.071, 0.846], [8.885, 2.422, 5.31]], "B": [[3.436, 7.949, 9.798], [1.868, 4.277, 0.011], [8.592, 1.562, 0.004], [1.878, 4.6, 4.716], [7.355, 9.025, 2.84], [0.169, 3.702, 1.564], [8.76, 3.544, 3.145], [6.822, 0.546, 4.273], [10.381, 0.41, 6.575], [4.219, 9.858, 6.777], [2.645, 9.992, 8.695], [7.547, 3.438, 7.551], [0.476, 6.155, 7.726], [3.677, 8.405, 1.627], [1.225, 2.51, 5.833], [5.678, 7.114, 3.481], [1.873, 0.831, 4.241], [4.473, 6.349, 7.949], [4.399, 7.635, 5.846], [1.562, 4.066, 7.889], [8.905, 0.09, 8.589], [4.172, 3.671, 5.354], [9.032, 8.078, 9.38], [8.433, 5.382, 4.999]], "O": [[0.956, 3.672, 5.036], [9.79, 7.664, 10.49], [6.368, 2.708, 7.482], [2.943, 4.044, 0.731], [5.723, 5.971, 2.755], [4.929, 6.656, 6.695], [0.306, 9.841, 1.754], [8.416, 2.829, 0.313], [2.609, 8.094, 2.538], [3.793, 7.565, 0.542], [4.628, 5.134, 8.456], [0.602, 7.473, 7.453], [9.416, 6.257, 5.258], [4.547, 7.213, 4.332], [3.785, 7.326, 8.666], [7.324, 1.392, 5.292], [9.035, 0.655, 0.938], [4.501, 9.418, 1.885], [0.993, 8.247, 4.456], [4.885, 8.988, 6.019], [7.6, 10.247, 3.53], [6.52, 8.17, 3.5], [1.54, 5.791, 4.081], [2.662, 9.118, 9.743], [7.118, 5.59, 5.001], [8.625, 3.27, 6.842], [0.597, 2.452, 1.593], [2.917, 7.589, 5.789], [1.708, 3.968, 9.22], [5.799, 3.79, 0.16], [2.358, 0.76, 8.748], [4.36, 1.75, 1.724], [3.024, 9.447, 7.418], [4.255, 2.554, 9.196], [8.132, 7.415, 8.688], [3.242, 4.497, 4.835], [10.434, 1.716, 5.996], [8.41, 1.189, 9.19], [5.38, 3.458, 4.702], [7.975, 8.786, 1.69], [7.377, 3.827, 2.625], [9.679, 4.282, 2.296], [2.225, 1.68, 5.208], [10.076, 6.99, 2.457], [9.231, 0.097, 7.278], [1.723, 2.847, 7.205], [2.794, 0.009, 3.594], [8.803, 4.064, 4.518], [4.596, 0.651, 6.977], [0.662, 4.746, 0.704], [8.303, 5.485, 0.275], [7.326, 4.458, 8.491], [10.052, 5.572, 8.51], [4.117, 2.91, 6.466], [1.429, 5.238, 7.215], [9.136, 9.498, 9.421], [9.104, 2.156, 3.407], [0.842, 10.082, 6.377], [0.617, 0.523, 3.792], [5.456, 0.712, 4.19]]}}, "run_times": ["melt and quench on the learned potential PET-MAD-S 1.6 (with VASP's single points, to correct its pressure), 6 runs (100 atoms): 3,195 to 3,721 s each on 4 vCPUs (Intel Xeon).", "r²SCAN+rVV10 relaxation in VASP, 6 runs (100 atoms): 214 to 372 s each on 16 vCPUs (AMD EPYC, Intel Xeon).", "r²SCAN response to a field in VASP, 4 runs (100 atoms): 612 to 992 s each on 16 vCPUs (AMD EPYC, Intel Xeon).", "r²SCAN+rVV10 force constants in VASP, 4 runs (100 atoms): 440 to 599 s each on 16 vCPUs (AMD EPYC, Intel Xeon).", "r²SCAN+rVV10 elastic constants in VASP, 6 runs (100 atoms): 553 to 963 s each on 16 vCPUs (AMD EPYC, Intel Xeon).", "HSE06 levels in VASP, 4 runs (100 atoms): 69 to 99 s each on 16 vCPUs (AMD EPYC, Intel Xeon).", "r²SCAN optical spectrum in VASP, 4 runs (100 atoms): 289 to 778 s each on 16 vCPUs (AMD EPYC, Intel Xeon)."]}